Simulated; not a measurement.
{"formula": "Ra2MnWO6", "space_group": "Fm-3m", "property": "refractive index and optical absorption", "method": {"name": "r²SCAN+U by independent particles, moved to HSE06's gap, without excitons, local fields, phonons or spin–orbit coupling", "program": "dft", "known_error": "We have no test on magnets, and in our tests on 54 other crystals with direct gaps over 1.2 eV, it missed the refractive index measured below the gap by 3% on average."}, "notes": ["In a magnet one shift for all transitions is crude, and those within an ion's own shell, which colour many such crystals, are missing. If p, d or f levels of W form a band edge, spin–orbit coupling mixes them, which can brighten a weak or forbidden transition, though not one that parity forbids.", "The onsets share the error of HSE06's gap. In our tests on 44 magnetic insulators of 3d metals, HSE06 missed the measured gap, mostly an edge of absorption, by 0.7 eV on average, and was usually too wide.", "The remaining notes are on the crystal's structure and ground state.", "Nearly all the compounds of Ra from which the hull is built are copies of like elements' compounds, so a missing competing phase is likelier than usual.", "In our tests on oxides of divalent Mn or Ni, the gap in r²SCAN with a U was mostly too narrow, by up to 1.8 eV.", "r²SCAN+U can choose the wrong magnetic order, or give one to a crystal that really has none."], "caution": "Some of these results are doubtful; see the notes after them.", "structure": {"cell": {"a": 8.335}, "sites": [["Ra", "8c", 0.25, 0.25, 0.25], ["Mn", "4a", 0, 0, 0], ["W", "4b", 0.5, 0.5, 0.5], ["O", "24e", 0.2677, 0, 0]], "relaxed_in": "r²SCAN+U (U = 1.7 eV on Mn and 3 eV on W)", "starting_structure": "a guess, made by putting other elements into another crystal's structure, with its cell estimated from like compounds, by learned potentials and a fit to DFT's volumes"}, "values": {"refractive_index_at_long_wavelengths": 2.14, "electronic_permittivity": 4.56, "refractive_index_at_589_nm": 2.2, "abbe_number": 25, "onset_of_direct_absorption_at_1_per_μm_eV": 3.77, "onset_above_band_gap_eV": 0.17, "onset_of_direct_absorption_at_10_per_μm_eV": 4.9, "direct_absorption_at_589_nm_per_μm": 0, "efficiency_of_an_ideal_solar_cell_0.5_μm_thick_by_direct_absorption_percent": 0.4}, "ground_state": {"method": "r²SCAN+U", "program": "dft", "energy_above_hull_meV_per_atom": 0, "magnetic_order": "antiferromagnetic"}, "notes_on_the_results": {"notes": ["Every transition is moved up by 0.83 eV, which makes the least direct gap 3.61 eV, as in HSE06. That is also its band gap.", "The transition across r²SCAN+U's least direct gap is forbidden or nearly so: its Kane energy 2|p|²/m is under 0.01 eV. The first transition at that point whose mean Kane energy is 1 eV or more lies 1.56 eV higher.", "The polarisations' onsets lie close together: their spread, from where one reaches 1 per μm to where all do, is 0.08 eV.", "Up to 11 eV, the mean ε₂, smoothed by 0.1 eV, has peaks of 0.72 at 4.2 eV, 9.4 at 5.9 eV, 2.5 at 7.0 eV and 4.7 at 9.9 eV.", "The order of its spins splits polarisations that the given structure makes alike, so the spread of the onsets is unsure, and the birefringence may owe something to that order.", "The remaining notes are on the crystal's structure and ground state.", "In rougher runs, whose k-points may differ, another magnetic order lies only 1.7 meV per Mn above the one that is given, and has a gap in r²SCAN+U that is about 0.5 eV narrower."]}, "run_times": {"this_property": ["HSE06 single point with band energies (20 atoms, 25 k-points, bands at 3 k-points, spin-polarised): 41 s on 32 vCPUs (Intel Xeon).", "r²SCAN+U single point with independent-particle optics, 2 runs (20 atoms, 256 k-points, spin-polarised): 23 s (1 k-point for the optics, 73 empty bands) and 24 min (102 empty bands, k·p interpolation between the k-points) on 16 vCPUs (Intel Xeon).", "Together these used 6.8 vCPU-hours."]}}